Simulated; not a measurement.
{"formula": "BiAsSe3", "space_group": "R3m", "property": "spin–orbit splittings at the band edges", "method": {"name": "r²SCAN with spin–orbit coupling", "program": "dft", "known_error": "In our tests on 11 semiconductors with no atom heavier than tellurium, r²SCAN's split-off energies were typically 5% under the measured ones (in Carrier and Wei, arXiv:cond-mat/0403409), while its gaps are usually too narrow, and its spin splittings have had only one test against measurement (Sakano et al., arXiv:1205.3005)."}, "notes": ["The bands, and so the gap, were made self-consistent with spin–orbit coupling, with no atom moved.", "Coordinates of k are in the reciprocal axes of the conventional cell.", "The remaining notes are on the crystal's structure and ground state.", "The ground state's two gaps alone don't show whether spin–orbit coupling has inverted the bands.", "Without spin–orbit coupling, the gap in r²SCAN+rVV10 of a compound of Pb, Bi or Po can be far wider than the real one, as it is in PbTe and Bi₂Te₃.", "With spin–orbit coupling a gap in r²SCAN+rVV10 is usually too narrow, unless the bands are inverted, so it needn't be nearer the real one than the gap without."], "caution": "Some of these results are doubtful; see the notes after them.", "values": {"r²SCAN_gap_without_the_coupling_eV": 0.6, "r²SCAN_gap_with_the_coupling_eV": 0.32, "valence_top_at": "near k = (0.02, 0.02, 0)", "conduction_bottom_at": "near k = (0.01, 0.01, 0)", "valence_spin_splitting_meV": 110, "valence_spin_splitting_coefficient_α_eV_Å": 1.4, "conduction_spin_splitting_meV": 110, "conduction_spin_splitting_coefficient_α_eV_Å": 1.9}, "structure": {"cell": {"a": 3.953, "c": 28.775}, "sites": [["Bi", "3a", 0, 0, 0], ["As", "3a", 0, 0, 0.2044], ["Se", "3a", 0, 0, 0.3911], ["Se", "3a", 0, 0, 0.5966], ["Se", "3a", 0, 0, 0.8237]], "relaxed_in": "r²SCAN+rVV10", "starting_structure": "a calculated one, made by putting other elements into a structure from the Materials Project or the Crystallography Open Database and relaxing it with the learned potential PET-OMat"}, "ground_state": {"method": "r²SCAN+rVV10", "program": "dft", "energy_above_hull_meV_per_atom": 53, "magnetic_order": "none"}, "notes_on_the_results": {"notes": ["In so narrow a gap the coupling may have inverted the bands, which this calculation doesn't check.", "Without the coupling, neither edge is a threefold level that lies clear of the other bands, so no split-off energy is given.", "Spins at the valence edge: the band's two branches lie 108 meV apart. The edge lies 0.050 Å⁻¹ from Γ, where time reversal makes them meet, and 49 meV higher than the band there. Near Γ they part by 2αk, with a linear coefficient α of 1.38 eV Å across [0 0 1] and next to nothing along it. The spins circle round the point at right angles to k, in Rashba's pattern. Their component along any one axis makes up at most 50% of their squared length, with each direction of k weighted by its splitting squared.", "Spins at the conduction edge: the band's two branches lie 112 meV apart. The edge lies 0.031 Å⁻¹ from Γ, where time reversal makes them meet, and 32 meV lower than the band there. Near Γ they part by 2αk, with a linear coefficient α of 1.91 eV Å across [0 0 1] and next to nothing along it. The spins circle round the point at right angles to k, in Rashba's pattern. Their component along any one axis makes up at most 50% of their squared length, with each direction of k weighted by its splitting squared."]}, "run_times": {"this_property": ["r²SCAN single point, 2 runs (5 atoms): 4 s (100 k-points) and 7 s (392 k-points) on 4 vCPUs (AMD EPYC).", "r²SCAN single point with band energies, 2 runs (5 atoms, 242 k-points): 10 s (bands at 15 k-points) and 17 s (bands at 104 k-points) on 4 vCPUs (AMD EPYC).", "r²SCAN+SOC single point with band energies (5 atoms, 121 k-points, with a search for the band edges): 41 s on 16 vCPUs (AMD EPYC).", "Together these used 13 vCPU-minutes."]}}